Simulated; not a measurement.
{"formula": "CaIr", "space_group": "P6_3/mmc", "property": "plasma frequency and Fermi velocity", "method": {"name": "r²SCAN", "program": "The DFT code and BoltzTraP2 26.3.1", "known_error": "In our tests on 28 metals, its plasma frequencies missed the measured ones by 13% in the median and were mostly too high, most of all in the magnets Fe and FeSn, at 1.7 and 2.6 times the measured."}, "notes": ["BoltzTraP2 interpolated the bands from 192 irreducible k-points. The sums over the Fermi surface are at 300 K, without spin–orbit coupling. The plasma frequency is Drude's, unscreened. All electrons are taken to have one mean free path λ, which isn't calculated. Correlations that make electrons heavier are left out."], "caution": "Some of these results are doubtful; see the notes after them.", "structure": {"cell": {"a": 4.832, "c": 4.792}, "sites": [["Ca", "2c", "1/3", "2/3", 0.25], ["Ir", "2a", 0, 0, 0]], "relaxed_in": "r²SCAN", "starting_structure": "a calculated one from the Alexandria database"}, "values": {"plasma_frequency_eV": 5.83, "rms_fermi_velocity_1e5_m_per_s": 10.9, "resistivity_times_mean_free_path_1e-16_ohm_m2": 16.4, "lowest_plasma_frequency_eV": 1.9, "highest_plasma_frequency_eV": 9.74, "resistivity_times_mean_free_path_along_best_axis_1e-16_ohm_m2": 6.14, "resistivity_times_mean_free_path_along_worst_axis_1e-16_ohm_m2": 100}, "ground_state": {"method": "r²SCAN", "program": "dft", "energy_above_hull_meV_per_atom": 17, "magnetic_order": "none"}, "notes_on_the_results": {"notes": ["The plasma frequency is 1.90 eV in the ab plane and 9.74 along c, with a root mean square of 5.83. On their own k-mesh, these sums have 0.27 states per eV and atom at the Fermi level.", "The resistivity times λ is 100 × 10⁻¹⁶ Ω m² in the ab plane and 6.14 along c, with a harmonic mean of 16.4.", "Its free electrons move almost only along one direction. Such a metal often opens a gap by a Peierls distortion, which needs a larger cell or less symmetry than the relaxation allows."]}, "run_times": {"this_property": ["r²SCAN single point with band energies, 3 runs (4 atoms, 8×8×8 k-mesh): from 10 s (bands at 84 k-points) to 17 s (bands at 320 k-points) on 4 vCPUs (Intel Xeon), summing to 39 s.", "BoltzTraP2, band interpolation and Boltzmann transport, 2 runs (4 atoms, 3 bands): 11 s (84 irreducible k-points) and 11 s (192 irreducible k-points) on 4 vCPUs (Intel Xeon).", "Together these used 4.1 vCPU-minutes."]}}